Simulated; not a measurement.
{"formula": "Ba2Ag2SeS2", "space_group": "C2/m", "property": "spin–orbit splittings at the band edges", "method": {"name": "r²SCAN with spin–orbit coupling", "program": "dft", "known_error": "In our tests on 11 semiconductors with no atom heavier than tellurium, r²SCAN's split-off energies were typically 5% under the measured ones (in Carrier and Wei, arXiv:cond-mat/0403409), while its gaps are usually too narrow, and its spin splittings have had only one test against measurement (Sakano et al., arXiv:1205.3005)."}, "notes": ["The bands, and so the gap, were made self-consistent with spin–orbit coupling, with no atom moved.", "The crystal has an inversion, which with time reversal keeps every level twofold, so no band's spins are split.", "Coordinates of k are in the reciprocal axes of the conventional cell.", "The remaining notes are on the crystal's structure and ground state.", "r²SCAN+rVV10 puts Cu's and Ag's filled d levels too high, so such a compound's gap is typically 0.6 to 1.1 eV too narrow, and can close."], "values": {"r²SCAN_gap_without_the_coupling_eV": 1.41, "r²SCAN_gap_with_the_coupling_eV": 1.41, "valence_top_at": "zone-boundary point k = (0, 0, 0.5)", "conduction_bottom_at": "Γ", "valence_spin_splitting_meV": 0, "valence_spin_splitting_coefficient_α_eV_Å": 0, "conduction_spin_splitting_meV": 0, "conduction_spin_splitting_coefficient_α_eV_Å": 0}, "structure": {"cell": {"a": 14.774, "b": 4.441, "c": 6.268, "beta": 107.67}, "sites": [["Ag", "4i", 0.0912, 0, 0.6856], ["Ba", "4i", 0.3402, 0, 0.8073], ["Se", "2a", 0, 0, 0], ["S", "4i", 0.3249, 0, 0.3039]], "relaxed_in": "r²SCAN+rVV10", "starting_structure": "a calculated one from the Alexandria database"}, "ground_state": {"method": "r²SCAN+rVV10", "program": "dft", "energy_above_hull_meV_per_atom": 53, "magnetic_order": "none"}, "notes_on_the_results": {"notes": ["Without the coupling, neither edge is a threefold level that lies clear of the other bands, so no split-off energy is given."]}, "run_times": {"this_property": ["r²SCAN single point, 2 runs (7 atoms): 6 s (48 k-points) and 16 s (200 k-points) on 4 vCPUs (AMD EPYC).", "r²SCAN single point with band energies, 2 runs (7 atoms, 48 k-points): 7 s (bands at 20 k-points) and 16 s (bands at 125 k-points) on 4 vCPUs (AMD EPYC).", "r²SCAN+SOC single point with band energies (7 atoms, 48 k-points, with a search for the band edges over many further k-points): 12 s on 16 vCPUs (Intel Xeon).", "Together these used 6.2 vCPU-minutes."]}}